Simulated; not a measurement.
{"formula": "Pr2Ru2O7", "space_group": "Fd-3m", "property": "lattice thermal conductivity", "of": {"temperature_K": 300}, "method": {"name": "the phonons' Boltzmann equation with three-phonon, four-phonon and isotope scattering but none by spins, and wave-like tunnelling between branches, on forces from r²SCAN", "program": "Our DFT code, phono3py 4.13 and FourPhonon 1.3, with our own scripts for the force constants", "known_error": "Our test against measurement left out runs that failed such a check."}, "notes": ["The crystal is taken as perfectly ordered, and any mixing of its elements on one kind of site, as in a solid solution, would usually lower the conductivity, and greatly if their masses differ widely.", "The 4f levels of Pr, which scatter phonons and hold heat in a real crystal, are left out.", "Wavevectors q are in the reciprocal axes of the conventional cell.", "Our tests of these vibrations against measurement had no crystal with a partly filled 4f shell in the core.", "The remaining notes are on the crystal's structure and ground state.", "Pr is calculated as trivalent, with its 4f electrons held in the core, so their moment and levels are left out. Its PAW file is pslibrary's, regenerated with an added f projector that was set by agreement with VASP.", "Pr's filled 4f level can really lie above the anions' bands, and narrow the gap greatly.", "r²SCAN can choose the wrong magnetic order, or give one to a crystal that really has none."], "caution": "Some of these results are doubtful; see the notes after them.", "structure": {"origin_choice": 2, "cell": {"a": 10.439}, "sites": [["Pr", "16c", 0, 0, 0], ["Ru", "16d", 0.5, 0.5, 0.5], ["O", "8a", 0.125, 0.125, 0.125], ["O", "48f", 0.4207, 0.125, 0.125]], "relaxed_in": "r²SCAN", "starting_structure": "a calculated one from the Materials Project"}, "values": {"conductivity_W_per_m_K": null}, "ground_state": {"method": "r²SCAN", "program": "our DFT code", "energy_above_hull_meV_per_atom": 12, "magnetic_order_without_4f_moments": "antiferromagnetic", "kind_of_order_is_decided_in_this_method": false}, "notes_on_the_results": {"notes": ["The conductivity isn't settled, since the fitted force constants miss the cubic forces by 31.4%, where the limit is 25%. That is a failure of the fit, which in a magnet or a metal can come of the electrons changing their state as the atoms move.", "The solution itself came to 5.69 W/(m K), as a mean over directions. That and the figures below may be far off, and count as no values. The force constants were fitted to the forces in 18 randomly displaced supercells, without the long-range forces of Born charges, for which the crystal's gap in r²SCAN is too narrow.", "The forces are those of the antiferromagnetic state that was calculated, at 0 K. Its spins then have less symmetry than the crystal, so the fit averages the force constants over their domains, and misses the harmonic forces by 5.9%. Heat that the spins carry is left out, and so is their scattering of phonons. That scattering would lower the lattice's part, above all where the spins are disordered. In our test at 300 K, MnF₂, MnO and MnTe, and NiO and Fe₂O₃ with a U, came out at 0.7 to 1.4 times their measured conductivities, but Cr₂O₃ at 3.4 times.", "The heat capacity is 2.55 MJ/(m³ K). In displacements as large as classical thermal motion's, the cubic forces are 15% of the harmonic ones. The strongest bonds set that figure, which says little of a loosely held atom. Over all the modes, most of which carry little heat, the phonons' widths are on average 2.6% of their frequencies. Four-phonon collisions make 9% of the scattering of those that carry the heat.", "Half of the heat is carried by phonons below 57 cm⁻¹, and nine tenths below 204, in a spectrum that reaches 627. Half is carried by free paths of over 87 nm, in modes that hold 0.23% of the heat capacity. Half is carried by phonons that are faster than 3.2 km/s, and half by those that live longer than 25 ps. These medians follow whichever modes still carry the heat, so more scattering can raise them.", "By frequency, in steps of 50 cm⁻¹ from zero, the shares of the heat are 37, 42, 4, 5, 4 and 3%, with 4% above 300. By branch, counted from the lowest at each wavevector, the first 6 carry 21, 17, 3, 2, 2 and 30%, and the other 60 together 26%.", "These are the 8 modes with the largest shares of the heat on this mesh of 343 wavevectors, each with its number of equivalent wavevectors, its frequency, speed and lifetime, and their joint share: branch 6 at q = (1/7, 1/7, 1/7), ×8, 52 cm⁻¹, 6.3 km/s, 26 ps, 12.3%; branch 6 at q = (2/7, 0, 0), ×6, 57 cm⁻¹, 5.9 km/s, 38 ps, 11.1%; branch 2 at q = (1/7, 1/7, 1/7), ×8, 27 cm⁻¹, 3.2 km/s, 89 ps, 10.8%; branch 1 at q = (1/7, 1/7, 1/7), ×8, 27 cm⁻¹, 3.2 km/s, 89 ps, 10.8%; branch 1 at q = (2/7, 2/7, 0), ×12, 40 cm⁻¹, 2.8 km/s, 51 ps, 5.3%; branch 6 at q = (2/7, 2/7, 0), ×12, 81 cm⁻¹, 5.4 km/s, 12 ps, 4.8%; branch 7 at q = (3/7, 1/7, 1/7), ×24, 92 cm⁻¹, 4.7 km/s, 8.2 ps, 4.5%; branch 1 at q = (2/7, 0, 0), ×6, 33 cm⁻¹, 3.4 km/s, 24 ps, 2.3%. The modes nearest Γ also stand for the longer waves that the mesh misses, so their shares, and those of the lowest frequencies, depend on the mesh.", "It would be 10% higher without four-phonon scattering, the same with one isotope of each element, and the same by relaxation times. Tunnelling between modes gives 9% of it, or 0.48 W/(m K), which is left out of the shares of the heat above. Our own correction for the longest sound waves, which phono3py's mesh samples poorly, gives 20% of the conductivity. In grains of 100 nm, whose walls scatter every phonon, it is 3.23 W/(m K), or 57% as much. That includes 0.48 W/(m K) of tunnelling, which was calculated again with the walls' scattering added to the modes' widths. Of the heat in those grains, tunnelling aside, half is carried below 81 cm⁻¹ and nine tenths below 284, and the lowest three branches carry 30%. Tunnelling isn't calculated again for the mean values without four-phonon scattering and with one isotope of each element, but is held at 0.48 W/(m K).", "By the fitted force constants, the lowest optical mode at Γ is 44 cm⁻¹, with 97% of its kinetic energy on Pr; and the lowest mode of the waves that double the cell, at L, is 49 cm⁻¹, moving the atoms mostly across the wavevector, with 99% of its kinetic energy on Pr. A mode can be low because its atoms are heavy, so these shares needn't show which atom is held most loosely.", "A separate calculation of its harmonic spectrum, by frozen waves, found no imaginary mode at its own wavevectors.", "The remaining notes are on the crystal's structure and ground state.", "The magnetic order is undecided, since the states that were compared may fill their orbitals differently.", "In its magnetic order, a distortion shifts atoms by up to 0.02 Å, which is averaged out in the structure that is given.", "Without a U, the gap in r²SCAN of a compound with moments on an open d shell can be several times too narrow.", "The ground state leaves out spin–orbit coupling, which is strong on Ru, and can change or remove the moments, and with them the order and any gap."]}, "run_times": {"this_property": ["Drawing of randomly displaced supercells: 2 s on 4 vCPUs (AMD EPYC).", "Our DFT code, r²SCAN single point, 20 runs (spin-polarised): from 5.2 min (176 atoms, 2×2×2 k-mesh) to 24 min (132 atoms, 48 k-points) on 16 vCPUs (AMD EPYC), summing to 3.4 h.", "Our DFT code, r²SCAN single point, 2 runs (220 atoms, 3×3×3 k-mesh, spin-polarised): 15 to 16 min each on 32 vCPUs (AMD EPYC).", "phono3py and FourPhonon, phonon Boltzmann transport with three-phonon scattering and randomly sampled four-phonon processes, after a fit of force constants to given forces (22 atoms, 343 three-phonon q-points): 1.8 min on 16 vCPUs (AMD EPYC).", "Together these used 71 vCPU-hours."]}}